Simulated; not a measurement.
{"formula": "TmCd", "space_group": "Pm-3m", "property": "the elastic constants, and the bulk, shear and Young's moduli", "method": {"name": "small strains, starting from the crystal as relaxed in BEEF-vdW", "program": "VASP 6.6.1", "run_in": "BEEF-vdW", "as_run": ["VASP strained the relaxed crystal, in BEEF-vdW."], "in_general": "The cell is strained slightly along each independent direction, its atoms are relaxed, and the elastic constants are read from the stresses, in the ground state's own method and magnetic order. The moduli are Hill's means for a dense polycrystal at 0 K. They say how a perfect crystal gives at first, and nothing of when it yields or breaks. Our DFT code, VASP or ABINIT gives the forces and stresses, and our own scripts fit the constants to them. Outside our DFT code they also relax the atoms, and they correct VASP's stress for its cutoff.", "caveats": ["Our PAW files hold the 4f electrons of Tm in the core, as those of a trivalent ion, so its 4f moments and levels are left out unless a method treats that shell by name."]}, "notes": ["VASP strained the relaxed crystal, in BEEF-vdW."], "caution": "Some of these results are doubtful; see the notes after them.", "structure": {"cell": {"a": 3.713}, "sites": [["Tm", "1a", 0, 0, 0], ["Cd", "1b", 0.5, 0.5, 0.5]], "relaxed_in": "BEEF-vdW", "starting_structure": "a measured one from the Crystallography Open Database"}, "values": {"bulk_modulus_in_GPa": 59, "shear_modulus_in_GPa": 27, "Young's_modulus_in_GPa": 71}, "notes_on_the_results": {"notes": ["Elastic constants in GPa (atoms relaxed under strains of about 2%): C₁₁ = 75.6, C₁₂ = 50.7, C₄₄ = 45.5.", "A polycrystal, by Hill's mean: bulk modulus 59.0 GPa, shear modulus 27.2 GPa, Young's modulus 70.7 GPa, Poisson's ratio 0.30. The crystal is so anisotropic that the mean is only a rough guide, since Reuss's and Voigt's bounds put the shear modulus between 22.1 and 32.3 GPa."]}, "run_times": {"this_calculation": ["The learned potential PET-OMat, finite-difference Hessian to precondition DFT's relaxation, 2 runs (2 atoms): 1 to 2 s each on 4 vCPUs (Intel Xeon).", "VASP, BEEF-vdW relaxation in a fixed cell for the elastic constants, 2 runs (2 atoms, 22×22×22 k-mesh, 1 step): 2.7 min each on 16 vCPUs (AMD EPYC).", "Together these used 86 vCPU-minutes."]}}